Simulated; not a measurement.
{"formula": "NaCaMnH6", "space_group": "F-43m", "property": "refractive index and optical absorption", "method": {"name": "r²SCAN by independent particles, moved to HSE06's gap, without excitons, local fields, phonons or spin–orbit coupling", "program": "our DFT code", "known_error": "We have no test on magnets, and in our tests on 54 other crystals with direct gaps over 1.2 eV, it missed the refractive index measured below the gap by 3% on average."}, "notes": ["The onsets share the error of HSE06's gap. In our tests on 44 magnetic insulators of 3d metals, HSE06 missed the measured gap, mostly an edge of absorption, by 0.7 eV on average, and was usually too wide.", "The remaining notes are on the crystal's structure and ground state.", "r²SCAN can choose the wrong magnetic order, or give one to a crystal that really has none."], "caution": "Some of these results are doubtful; see the notes after them.", "values": {"refractive_index_at_long_wavelengths": 1.85, "electronic_permittivity": 3.44, "refractive_index_at_589_nm": 1.9, "abbe_number": null, "onset_of_direct_absorption_at_1_per_μm_eV": 3.8, "onset_above_band_gap_eV": 1.13, "onset_of_direct_absorption_at_10_per_μm_eV": 5.47, "direct_absorption_at_589_nm_per_μm": 0, "efficiency_of_an_ideal_solar_cell_0.5_μm_thick_by_direct_absorption_percent": 3.3}, "structure": {"cell": {"a": 7.129}, "sites": [["Na", "4a", 0, 0, 0], ["Ca", "4b", 0.5, 0.5, 0.5], ["Mn", "4c", 0.25, 0.25, 0.25], ["H", "24g", 0.0204, 0.25, 0.25]], "relaxed_in": "r²SCAN", "starting_structure": "a calculated one, made by putting other elements into a structure from the Materials Project or the Crystallography Open Database and relaxing it with the learned potential PET-OMat"}, "ground_state": {"method": "r²SCAN", "program": "our DFT code", "energy_above_hull_meV_per_atom": 10, "magnetic_order": "antiferromagnetic"}, "repeats": [{"of": "an absorption spectrum", "report": ["Where the record gives no value, any figure that this repeat has for it isn't a value either.", "Optical spectrum by independent particles, in VASP with r²SCAN, on the structure that r²SCAN relaxed in our DFT code, without excitons, local fields, phonons or spin–orbit coupling. It takes from our DFT code what the highest bands add to ε₁. VASP's own direct gap at our DFT code's k-point is 0.73 eV, against 0.72 in our DFT code. VASP's spectrum is moved to the first run's gaps in HSE06, which weren't repeated here. VASP's usual k-meshes left some of the spectrum's values unsettled, so they are all from a denser run.", "It gives: Kane energy of the transition across the least direct gap, 0.00 eV; photon energy at which absorption reaches 1 per μm, 3.75 eV; height of the onset of absorption above the band gap, 1.07 eV; absorption coefficient at 589 nm, 0.00 per μm; refractive index at 589 nm, 1.90; birefringence at 589 nm, 0.013; electronic permittivity by independent particles, 3.44; long-wave birefringence by independent particles, 0.009; limiting solar efficiency of a film 500 nm thick, 3.2%.", "What follows moves so much on a coarser k-mesh that VASP's result doesn't count as converged, and so it is set aside: spread of the onset of absorption between polarisations, 0.59 eV (0.53 eV on the coarser).", "The order of its spins splits polarisations that the printed crystal makes alike, so we don't rely on its spread of the onsets."]}], "notes_on_the_results": {"notes": ["Every transition is moved up by 1.96 eV, which makes the least direct gap 2.68 eV, as in HSE06. That is also its band gap.", "The transition across r²SCAN's least direct gap is forbidden or nearly so: its Kane energy 2|p|²/m is under 0.01 eV. No transition at that point up to 3.0 eV higher has a mean Kane energy of 1 eV.", "Direct absorption that is under 1 per μm, but can still matter in a thick piece, begins at the least direct gap of 2.68 eV.", "Some polarisation reaches 1 per μm at 3.22 eV, and at 3.88 eV all of them do, a spread of 0.67 eV. In between, the strongest absorption falls back to 1.3 per μm, at 3.88 eV.", "Up to 10 eV, the mean ε₂, smoothed by 0.1 eV, has peaks of 2.6 at 5.8 eV, 5.9 at 7.7 eV and 4.6 at 9.4 eV.", "The mean index rises by 0.0365 from 656 to 486 nm, for an Abbe number of 24.6, which doesn't count, since the crystal absorbs at or near those wavelengths.", "Sunlight (AM1.5G) offers 4.2 mA/cm² above the band gap of 2.68 eV, of which a film 500 nm thick on a mirror, with no reflection at its front, absorbs 1.5. With only the radiative loss of a perfect absorber with that gap, a film's efficiency would be 3.3%. That is as uncertain as the absorption near the edge.", "The shift exceeds the gap that it corrects, so the strength of the absorption near the edge is uncertain. Where that absorption is strong, the index is uncertain too, even at long wavelengths. In a magnet one shift for all transitions is crude, and those within an ion's own shell, which colour many such crystals, are missing. Its magnetic order, with its orbitals, has less symmetry than the given structure, and so adds to any difference between polarisations. Domains, or warmth, would average that part out.", "The order of its spins splits polarisations that the given structure makes alike, so the spread of the onsets is unsure, and the birefringence may owe something to that order.", "The remaining notes are on the crystal's structure and ground state.", "In its magnetic order, a distortion strains the crystal by up to 2.8% and shifts atoms by up to 0.05 Å, which is averaged out in the structure that is given.", "Without a U, the gap in r²SCAN of a compound with moments on an open d shell can be several times too narrow."]}, "run_times": {"this_property": ["Our DFT code, HSE06 single point (18 atoms, 32 k-points, spin-polarised): 16 s on 16 vCPUs (Intel Xeon).", "Our DFT code, r²SCAN single point with independent-particle optics (18 atoms, 200 k-points, 100-point k-mesh for the optics, 105 bands, k·p interpolation between the k-points, spin-polarised): 2.5 min on 4 vCPUs (Intel Xeon).", "Our DFT code, r²SCAN single point with independent-particle optics (18 atoms, 200 k-points, 1 k-point for the optics, 43 empty bands, spin-polarised): 57 s on 4 vCPUs (Intel Xeon).", "Together these used 18 vCPU-minutes."]}}